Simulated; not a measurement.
{"formula": "VFe4Rh", "space_group": "Cmmm", "property": "magnetocrystalline anisotropy and orbital moments", "method": {"name": "r²SCAN with spin–orbit coupling, in the projected form, by second variation, summed by tetrahedra", "program": "dft", "known_error": "On 20 ferromagnetic metals in our tests, given their measured structures and orders, it had the measured easy direction for 16 and the anisotropy constant within a factor of two for 10, but another order can reverse its sign. r²SCAN has no unique form for spins that can tilt. On 60 random magnets with small cells, in the DFT code but with smearing, older PAW data and coarser k-meshes, the spin–orbit part in its multicollinear form, which we trust less, differed from the projected form's by a median of 21%, and had the other sign for 6. In the projected form, second variation came within 10% of self-consistent runs for 56 of the 58 of those that had both."}, "notes": ["In the calculated order, spins are parallel out to 2.49 Å, and opposed in all of the Fe1–V pairs at 2.57 Å and in all of the Fe2–V pairs at 2.57 Å. An element's sites are numbered as they come in the structure. The real crystal's pattern can be another.", "The anisotropy field is 2K/M, the magnetic hardness is √(K/μ₀M²), and the bound on the energy product is for a coercivity as large as that field.", "The anisotropy is for 0 K, and includes the dipolar energy. We haven't tested the orbital moments against measurements.", "The remaining notes are on the crystal's structure and ground state.", "r²SCAN can give a metal moments that are too large, or that the real one lacks, and can choose the wrong order."], "caution": "The crystal's structure or ground state is in some doubt; see the notes after the results.", "values": {"anisotropy_constant_MJ_per_m3": 0.096, "anisotropy_energy_meV_per_magnetic_atom": 0.009, "easy_axis": "c", "hard_axis": "a", "direction_is_clear_of_the_k_point_error": true, "anisotropy_field_T": 0.16, "magnetic_hardness_parameter": 0.24, "bound_on_the_energy_product_kJ_per_m3": 170, "spin_magnetisation_T": 1.47, "orbital_moments_μB": {"spins along c": {"V": -0.029, "Fe1": 0.052, "Fe2": 0.057, "Rh": 0.054}, "spins along b": {"V": -0.021, "Fe1": 0.056, "Fe2": 0.055, "Rh": 0.046}}}, "structure": {"cell": {"a": 4.089, "b": 9.058, "c": 4.083}, "sites": [["V", "2a", 0, 0, 0], ["Fe", "4i", 0, 0.3288, 0], ["Fe", "4j", 0, 0.1719, 0.5], ["Rh", "2c", 0.5, 0, 0.5]], "relaxed_in": "r²SCAN", "starting_structure": "a calculated one from the Alexandria database"}, "ground_state": {"method": "r²SCAN", "program": "dft", "energy_above_hull_meV_per_atom": 0, "magnetic_order": "ferrimagnetic"}, "notes_on_the_results": {"notes": ["Spin–orbit coupling is added to the collinear state by second variation. In r²SCAN the spin moments within atomic spheres are V −1.91, Fe1 2.89, Fe2 2.89, Rh 0.76 μB. The magnetic atoms are taken to be those of V, Fe1 and Fe2.", "The easiest direction is c. Spins along b cost 0.0090 meV per magnetic atom more, and along a, the hardest, 0.0501. The barrier between the first two is K = 0.096 MJ/m³, to within about 0.023 from the k-points and how they are summed.", "In meV per magnetic atom, the energy along b less that along c is made of −0.0201 from spin–orbit coupling in second variation with smearing, −0.0041 from removing the smearing and +0.0332 from the dipolar fields between the atoms (without a sample's shape). Half the change in each element's spin–orbit energy is V +0.0092, Fe +0.0193, Rh −0.0472. That splits what two elements cause together equally between them, and would add up to the first part if second order were exact.", "Orbital moments are means over a site's atoms, projected on orthogonalised (Löwdin) atomic orbitals, in second variation, and positive where parallel to the atom's spin.", "The dipolar part is summed over the spin density of the run without spin–orbit coupling. It leaves out each atom's field on itself, taking an atom to be all the points that lie nearest to it. With touching spheres as the atoms, it would be +0.0326 meV per magnetic atom, in place of +0.0332.", "In its projected form, r²SCAN sees the spin density only along the direction that is being tested, so a tilt of the spins away from that direction has no exchange field.", "The finest k-mesh has 5,184 points. The directions' energies are summed on it by tetrahedra, which have no smearing but converge more slowly with the k-mesh. The density, the spin and orbital moments and the elements' shares have a Gaussian smearing of 0.1 eV. The PAW data and the cutoff, of 561 eV, are the defaults of the DFT code.", "The remaining notes are on the crystal's structure and ground state.", "The ground state leaves out spin–orbit coupling, which is strong on Rh, and can change or remove the moments, and with them the order and any gap."]}, "run_times": {"this_property": ["r²SCAN single point (6 atoms, 648 k-points, spin-polarised): 20 s on 4 vCPUs (Intel Xeon).", "NumPy and SciPy, dipolar sum over the spin density: 3 s on 4 vCPUs (Intel Xeon).", "r²SCAN single point with force-theorem magnetic anisotropy, continued from the converged state (6 atoms, 648 k-points, 5,184-point k-mesh for the non-self-consistent bands, spin-polarised): 5.6 min on 4 vCPUs (Intel Xeon).", "Together these used 24 vCPU-minutes."]}}